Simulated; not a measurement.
{"formula": "Mg2AuIn8", "space_group": "P4/mmm", "property": "Mössbauer parameters", "of": {"nucleus": "197Au"}, "method": {"name": "r²SCAN", "program": "dft", "known_error": "Those of linear gold(I) were 11 to 38% too small, and those of square-planar gold(III) up to 1.9 mm/s off, most of all where the measured one is near zero."}, "notes": ["Spin–orbit coupling is left out, which can move the gradients at and beside Au and In. In our tests it moved some heavy elements' by next to nothing, and Bi's in Bi₂Se₃ by over half.", "The line was fitted to shifts from −1.47 to +2.45 mm/s, so one outside that range may be further off."], "structure": {"cell": {"a": 4.595, "c": 12.622}, "sites": [["Mg", "2g", 0, 0, 0.3262], ["Au", "1a", 0, 0, 0], ["In", "2e", 0, 0.5, 0.5], ["In", "2h", 0.5, 0.5, 0.3128], ["In", "4i", 0, 0.5, 0.1365]], "relaxed_in": "r²SCAN", "starting_structure": "a guess, made by putting other elements into a known structure and scaling its cell"}, "values": {"sites": {"Au": {"isomer_shift_mm_per_s": null, "quadrupole_splitting_mm_per_s": 0.16, "Vzz_1e21_V_per_m2": 1.48, "asymmetry": 0, "Vzz_axis": "along c"}}}, "ground_state": {"method": "r²SCAN", "program": "dft", "energy_above_hull_meV_per_atom": null, "magnetic_order": "none"}, "notes_on_the_results": {"notes": ["The parameters are for atoms at rest. Velocities are for the γ ray of 77.3 keV. The splitting has the sign of eQVzz, for the ground level's tabulated quadrupole moment Q of +547 mb (Stone, IAEA, INDC(NDS)-0833, 2021).", "At Au the isomer shift comes out as +3.40 mm/s.", "At Au, a coarser mesh of k-points changes the quadrupole splitting by 0.02 mm/s.", "By Löwdin's projections in the DFT code, Au's d orbitals hold 9.61 electrons, and dxy + dx²−y² − (dxz + dyz)/2 − dz² is 0.00, with z along the axis of Vzz. These counts move charge from anions to cations, so they compare only between sites with like neighbours, and to about 0.03 electron. A positive imbalance makes Vzz more positive, but uneven p orbitals, which aren't counted, often outweigh it.", "The isomer shift is against a source in Pt, from the density at the nucleus by a straight line that is fitted to the measured shifts of 12 sites. It misses those by nearly a fifth of their range, so the shift isn't given as a value.", "The remaining notes are on the crystal's structure and ground state.", "We don't give the energy above the hull, which is in doubt."]}, "run_times": {"this_property": ["r²SCAN single point with electric field gradients (11 atoms, 726 k-points): 75 s on 4 vCPUs (Intel Xeon).", "r²SCAN single point with electric field gradients on a coarser k-mesh as a check (11 atoms, 324 k-points): 20 s on 4 vCPUs (Intel Xeon).", "r²SCAN single point (11 atoms, 324 k-points): 29 s on 4 vCPUs (AMD EPYC).", "Together these used 8.3 vCPU-minutes."]}}